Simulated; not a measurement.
{"formula": "Ti6Pd5Sb", "space_group": "Cmmm", "property": "plasma frequency and Fermi velocity", "method": {"name": "r²SCAN", "program": "The DFT code and BoltzTraP2 26.3.1", "known_error": "In our tests on 28 metals, its plasma frequencies missed the measured ones by 13% in the median and were mostly too high, most of all in the magnets Fe and FeSn, at 1.7 and 2.6 times the measured."}, "notes": ["BoltzTraP2 interpolated the bands from 1224 irreducible k-points. The sums over the Fermi surface are at 300 K, without spin–orbit coupling. The plasma frequency is Drude's, unscreened. All electrons are taken to have one mean free path λ, which isn't calculated. Correlations that make electrons heavier are left out.", "These are the figures of the magnetic order that is given, and can change much with that order.", "The remaining notes are on the crystal's structure and ground state.", "r²SCAN can give a metal moments that are too large, or that the real one lacks, and can choose the wrong order."], "values": {"plasma_frequency_eV": 3.43, "rms_fermi_velocity_1e5_m_per_s": 3.16, "resistivity_times_mean_free_path_1e-16_ohm_m2": 13.8, "lowest_plasma_frequency_eV": 2.94, "highest_plasma_frequency_eV": 3.7, "resistivity_times_mean_free_path_along_best_axis_1e-16_ohm_m2": 12.1, "resistivity_times_mean_free_path_along_worst_axis_1e-16_ohm_m2": 17.9}, "structure": {"cell": {"a": 4.003, "b": 12.143, "c": 7.935}, "sites": [["Ti", "4k", 0, 0, 0.2339], ["Ti", "8n", 0, 0.3303, 0.2449], ["Pd", "2b", 0.5, 0, 0], ["Pd", "4i", 0, 0.1676, 0], ["Pd", "4j", 0, 0.1685, 0.5], ["Sb", "2c", 0.5, 0, 0.5]], "relaxed_in": "r²SCAN", "starting_structure": "a calculated one from the Alexandria database"}, "ground_state": {"method": "r²SCAN", "program": "dft", "energy_above_hull_meV_per_atom": 54, "magnetic_order": "antiferromagnetic"}, "notes_on_the_results": {"notes": ["The plasma frequency is 3.70 eV along c, 3.59 along a and 2.94 along b, with a root mean square of 3.43. On their own k-mesh, these sums have 0.72 states per eV and atom at the Fermi level.", "The resistivity times λ is 12.1 × 10⁻¹⁶ Ω m² along a, 12.8 along c and 17.9 along b, with a harmonic mean of 13.8."]}, "run_times": {"this_property": ["r²SCAN single point with band energies, 9 runs (12 atoms, 432 k-points, spin-polarised): from 34 s (bands at 408 k-points) to 2.0 min (bands at 320 k-points) on 16 vCPUs, summing to 12 min.", "BoltzTraP2, band interpolation and Boltzmann transport, 4 runs (12 atoms, 18 bands): from 4 s (81 irreducible k-points) to 13 s (1,224 irreducible k-points) on 4 vCPUs (AMD EPYC), summing to 27 s.", "Together these used 3.2 vCPU-hours."]}}